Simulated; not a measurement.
{"material": "amorphous Sb₁₅Se₅₄S₃₁", "nominal_atomic_percent": {"S": 31.0, "Sb": 15.0, "Se": 54.0}, "how_its_cells_were_made": "A learned potential (a NEP) cooled 6 melts of about 100 atoms (starting temperature 1200 K) at 0.7 K/ps, under 0.3 GPa, and another, PET-MAD, annealed them. VASP, in r²SCAN+rVV10 without spin, then relaxed each glass's atoms and volume at 0 K. The melts were cooled under a load, which was chosen to bring six trial glasses near their measured densities. So fast a quench leaves more disorder than a real glass has, and the composition may really crystallise or unmix.", "cell": "Number 6 of 6. One cell's values scatter about the glass's.", "atoms_in_the_cell": {"S": 31, "Sb": 16, "Se": 55}, "structure": {"method": "A learned potential's quench, last relaxed in r²SCAN+rVV10 by our DFT code.", "cubic_cell_side_angstrom": 14.363, "positions_angstrom": {"S": [[3.3, 7.5, 0.27], [9.16, 7.08, 9.39], [1.72, 13.45, 3.92], [8.9, 3.21, 10.51], [4.87, 0.41, 3.06], [0.4, 8.68, 1.87], [3.83, 2.87, 5.45], [7.58, 0.92, 12.75], [10.3, 14.21, 4.64], [1.9, 3.58, 5.04], [3.18, 11.44, 1.62], [3.43, 12.82, 9.86], [11.0, 8.57, 2.91], [14.34, 8.08, 5.41], [1.64, 11.33, 0.24], [7.94, 11.9, 7.48], [12.92, 11.35, 4.07], [0.71, 2.01, 5.56], [14.13, 7.21, 0.69], [3.38, 4.81, 10.05], [0.95, 9.85, 11.75], [7.85, 1.73, 7.46], [8.46, 9.1, 6.16], [2.37, 1.55, 8.37], [0.12, 13.61, 12.0], [2.27, 11.52, 3.45], [0.49, 1.93, 7.64], [11.67, 8.87, 12.44], [11.41, 2.0, 7.74], [7.99, 0.59, 1.66], [5.67, 8.77, 3.16]], "Sb": [[10.75, 13.98, 7.28], [9.94, 11.83, 4.37], [2.76, 13.58, 7.59], [2.24, 13.29, 13.17], [5.71, 0.65, 0.71], [13.68, 11.55, 10.89], [3.73, 4.14, 12.42], [7.93, 0.97, 10.22], [5.55, 6.77, 4.69], [5.92, 11.56, 6.18], [8.25, 9.55, 8.62], [6.34, 8.36, 12.66], [7.17, 0.33, 3.97], [5.66, 4.28, 9.47], [8.82, 3.02, 12.99], [13.64, 13.73, 3.48]], "Se": [[12.42, 3.19, 3.43], [6.8, 6.72, 0.25], [3.95, 5.59, 3.01], [7.16, 12.01, 3.85], [9.93, 11.72, 1.73], [11.95, 11.07, 12.85], [10.76, 7.13, 1.13], [13.84, 6.09, 11.19], [11.34, 2.17, 13.09], [6.2, 4.74, 12.08], [11.04, 6.68, 8.45], [3.93, 10.75, 9.19], [11.11, 13.59, 1.03], [3.94, 1.56, 11.85], [2.13, 1.0, 0.47], [8.86, 4.49, 2.81], [5.17, 14.01, 6.71], [14.21, 1.38, 1.06], [1.71, 6.1, 14.3], [11.79, 4.44, 13.61], [4.87, 4.34, 6.68], [13.77, 6.09, 6.15], [8.44, 3.69, 6.85], [7.46, 8.13, 2.04], [14.04, 3.69, 1.84], [10.35, 14.07, 11.53], [1.09, 5.7, 7.84], [3.71, 8.16, 5.93], [5.19, 1.58, 9.86], [3.74, 8.56, 12.7], [9.22, 11.89, 11.55], [13.42, 11.23, 6.25], [4.74, 3.35, 2.89], [5.56, 3.29, 0.58], [11.03, 7.23, 4.6], [10.76, 10.28, 9.14], [6.8, 10.5, 14.14], [8.82, 7.04, 5.48], [4.34, 7.78, 8.19], [10.36, 2.71, 2.31], [0.87, 8.66, 9.89], [10.79, 3.34, 6.17], [13.33, 12.72, 1.08], [7.0, 12.19, 10.75], [11.58, 5.65, 11.6], [9.95, 8.35, 13.68], [11.97, 13.94, 9.88], [1.83, 10.12, 8.28], [5.66, 11.98, 12.76], [14.27, 4.54, 9.43], [1.4, 7.86, 3.72], [6.45, 6.85, 8.35], [7.32, 3.71, 4.36], [11.78, 8.83, 7.65], [13.35, 13.48, 6.91]]}}, "density": {"method": "The volume that VASP's r²SCAN+rVV10 gave after the learned potential's quench.", "known_error": "It was about 4% under the measured density in 32 chalcogenide glasses and films.", "g_per_cm3": 4.08}, "thermal_conductivity": {"method": "Calculated by the harmonic theory of Allen and Feldman, in r²SCAN+rVV10 without spin, by our plane-wave PAW DFT code. That relaxed the cell's atoms again at its volume, to 0.003 eV/Å, and found its force constants by perturbation theory, at 300 eV and Γ. They were interpolated to 4×4×4 wavevectors. The long-ranged forces of the Born charges are left out in this cell, where the filled and empty levels at that k-point, which may be a defect's, lie within 0.5 eV, and the levels there are smeared by 0.05 eV. A mode's diffusivity sums its couplings to the others by the heat flux, and we gave that sum's delta function a Gaussian's standard deviation of 0.39 meV, which is four spacings of the lower half of the modes. The modes have Bose–Einstein statistics, and the structure is frozen at every temperature. Anharmonicity, the long free paths of sound waves, any electrons' heat and a film's interfaces are left out.", "known_error": "It usually reads low, and it failed its check on changes. For about 35 chalcogenide glasses and films at room temperature, it gave a median of about 0.75 of the measured value, and 0.6 to 1.15 for eight in ten. Most bulk selenides read about 0.7, as did Ge₂Sb₂Te₅, the best-measured film, while one laboratory's films and two Te-rich glasses mostly read high. It followed the changes among bulk Ge–Ga–Se glasses, but among like tellurides it did worse than assuming none. Other temperatures are unchecked, and many such glasses soften or crystallise below 600 K.", "at_300_k_w_per_m_k": 0.135, "along_x_y_and_z_at_300_k_w_per_m_k": [0.133, 0.119, 0.154], "by_temperature_w_per_m_k": {"100 K": 0.126, "150 K": 0.132, "200 K": 0.134, "250 K": 0.135, "300 K": 0.135, "400 K": 0.136, "500 K": 0.136, "600 K": 0.137}}, "run_times": ["r²SCAN+rVV10 relaxation, perturbation theory and Allen–Feldman sums in our DFT code (102 atoms): 779 s on 16 vCPUs (AMD EPYC)."]}